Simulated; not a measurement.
{"formula": "Ga5As3S3", "space_group": "Pmm2", "property": "point defect", "of": {"defect": "interstitial H"}, "method": {"name": "r²SCAN supercell at one k-point, searched from several starting structures in PBEsol, corrected for its size, and set against HSE06's band edges", "program": "VASP 6.6.1, with our DFT code for the band edges and the permittivity, and pydefect 0.10.1 for the correction", "known_error": "Hydrogen's levels were 0.07 eV from measured ones on average in eight semiconductors; formation energies were 0.5 eV off for Schottky and Frenkel pairs, nearly all in halides, and a like calculation of neutral oxygen vacancies was 0.8 eV off."}, "notes": ["Charges from +1 to −1 were calculated, in a supercell of 55 atoms whose images lie 9.6 Å apart. There, at one mean-value k-point, away from Γ, VASP relaxed 14 defect structures with PBEsol, and then, with r²SCAN, the best at each charge that the defect held. A relaxation stops, often at its first step in the second functional, once it is predicted to gain under 4 meV more in the first or 8 meV in the second, and that gain is counted. One that runs out of steps may have up to 50 meV left. The size correction (after Kumagai and Oba) uses a static permittivity of 10.2 to 12.7 by axis.", "H₂ is taken as no richer than at 1000 K and 1 bar, and all else is at 0 K. Steam and hydrogen's other gaseous compounds are counted only as solids at 0 K, so in a crystal that hydrogen reduces easily the true formation energy is higher.", "Only its likeliest places were calculated, so a lower one may have been missed. Only the nearest neighbours are listed, so longer bonds may be left out.", "The remaining notes are on the crystal's structure and ground state.", "The gap in r²SCAN is typically 20 to 30% too narrow, by our tests."], "structure": {"cell": {"a": 3.884, "b": 11.606, "c": 5.577}, "sites": [["Ga", "1a", 0, 0, 0], ["Ga", "2g", 0, 0.3454, 0.0274], ["Ga", "2h", 0.5, 0.1748, 0.5042], ["As", "1c", 0.5, 0, 0.2597], ["As", "2g", 0, 0.1767, 0.7627], ["S", "1b", 0, 0.5, 0.7964], ["S", "2h", 0.5, 0.3401, 0.2738]], "relaxed_in": "r²SCAN", "starting_structure": "a calculated one, made by putting other elements into a structure from the Materials Project or the Crystallography Open Database and relaxing it with the learned potential PET-OMat"}, "values": {"host_band_gap_eV": 1.71, "stable_charges": [1, -1], "transition_levels": [{"charges": "+1/-1", "above_valence_band_eV": 1.47, "below_conduction_band_eV": 0.24}], "formation_energy_with_fermi_level_at_valence_band_top_eV": {"+1": 0.0, "-1": 2.94}, "formation_energy_with_fermi_level_in_mid_gap_eV": 0.85, "growth_for_these_energies": {"favours_the_defect": "most", "chemical_potentials_from_elements_at_0_K_eV": {"H": -0.71}, "in_equilibrium_with": ["H₂ gas at 1000 K and 1 bar"]}}, "ground_state": {"method": "r²SCAN", "program": "our DFT code", "energy_above_hull_meV_per_atom": 20, "magnetic_order": "none"}, "notes_on_the_results": {"notes": ["Aligned by the mean electrostatic potential, HSE06's valence-band top lies 0.19 eV below r²SCAN's, and its conduction-band bottom 0.23 eV above r²SCAN's, whose gap is 1.29 eV with the supercell's settings. Unless it is said below, a deep level stays put while those edges move, so its depth changes by that edge's shift.", "The level (+1/−1) takes more than one electron at once (negative U), and there the charge 0 lies 0.22 eV higher by a hydrogen-like estimate.", "At a charge of +1, it has 1 S at 1.40 Å. At a charge of −1, it has 1 Ga at 1.61 Å."]}, "run_times": {"this_property": ["Our DFT code, r²SCAN single point (11 atoms, 32 k-points): 12 s on 4 vCPUs (Intel Xeon).", "Our DFT code, HSE06 single point with band energies (11 atoms, 64 k-points, bands at 4 k-points): 1.8 min on 16 vCPUs (AMD EPYC).", "Our DFT code, r²SCAN single point with band energies (11 atoms, 72 k-points, bands at 4 k-points): 20 s on 4 vCPUs (Intel Xeon).", "Our DFT code, r²SCAN DFPT Γ-point phonons, permittivity and Born charges with their ground state (11 atoms, 100 k-points, further k-points of its own for the field's response): 2.2 min on 16 vCPUs (Intel Xeon).", "pydefect, finite-size charge corrections, 20 runs: 2 to 4 s each on 4 vCPUs (AMD EPYC), summing to 60 s.", "Its runs, timed or not, include those on the perfect crystal, and any on an element, but not those behind its hull of competing phases."]}}